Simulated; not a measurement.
{"formula": "Bi2InS4", "space_group": "Pbam", "property": "Bader charges", "method": {"name": "r²SCAN, with Bader's analysis of the density", "program": "our DFT code", "known_error": "In our tests on over 100 crystals, our DFT code's and VASP's mean charges of an element differed by 0.01 e in the median, and by about 0.3 e at most, in perchlorates, where our DFT code's match a calculation with all the electrons."}, "notes": ["A Bader charge is not an oxidation state: in a salt it's usually smaller, and in an alloy it also counts how the atoms share the space.", "Our own script averages the atoms' charges, and gives any maximum of the density on a bond between two like atoms of a non-metal or metalloid to those atoms.", "Electrons between the atoms, as in an electride, count as an atom's unless the density has a maximum there.", "The values leave out spin–orbit coupling."], "values": {"mean_charges_e": {"Bi": 1.18, "In": 1.4, "S": -0.94}, "mean_basin_volumes_Å3": {"Bi": 25.0, "In": 15.4, "S": 26.9}}, "structure": {"cell": {"a": 7.281, "b": 12.569, "c": 3.785}, "sites": [["Bi", "4g", 0.1099, 0.3457, 0], ["In", "2b", 0, 0, 0.5], ["S", "4g", 0.2429, 0.0411, 0], ["S", "4h", 0.1224, 0.7994, 0.5]], "relaxed_in": "r²SCAN", "starting_structure": "a calculated one from the Alexandria database"}, "ground_state": {"method": "r²SCAN", "program": "our DFT code", "energy_above_hull_meV_per_atom": 122, "magnetic_order": "none"}, "notes_on_the_results": {"notes": ["The remaining notes are on the crystal's structure and ground state.", "Spin–orbit coupling takes the ground state's density of states at the Fermi level from 0.42 to 0.51 per eV per atom."]}, "run_times": {"this_property": ["Our DFT code, r²SCAN single point with Bader charges (14 atoms, 270 k-points): 12 s on 16 vCPUs (AMD EPYC)."]}}